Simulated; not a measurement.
{"formula": "CaMg2As2", "space_group": "P-3m1", "property": "point defect", "of": {"defect": "As vacancy"}, "method": {"name": "r²SCAN supercell at one k-point, searched from several starting structures in PBEsol, corrected for its size, and set against HSE06's band edges", "program": "VASP 6.6.1, with our DFT code for the band edges and the permittivity, and pydefect 0.10.1 for the correction", "known_error": "Seven anion vacancies' levels were 0.6 eV from measured ones on average; formation energies were 0.5 eV off for Schottky and Frenkel pairs, nearly all in halides, and a like calculation of neutral oxygen vacancies was 0.8 eV off."}, "notes": ["Charges from +3 to +1 were calculated, in a supercell of 50 atoms whose images lie 10.4 Å apart. There, at one mean-value k-point, away from Γ, VASP relaxed six defect structures with PBEsol, and then, with r²SCAN, the best at each charge that the defect held. A relaxation stops, often at its first step in the second functional, once it is predicted to gain under 4 meV more in the first or 8 meV in the second, and that gain is counted. One that runs out of steps may have up to 50 meV left. The size correction (after Kumagai and Oba) uses a static permittivity of 13.2 to 15.6 by axis.", "The remaining notes are on the crystal's structure and ground state.", "The gap in r²SCAN is typically 20 to 30% too narrow, by our tests."], "caution": "Some of these results are doubtful; see the notes after them.", "structure": {"cell": {"a": 4.347, "c": 7.117}, "sites": [["Ca", "1a", 0, 0, 0], ["Mg", "2d", "1/3", "2/3", 0.3662], ["As", "2d", "1/3", "2/3", 0.7492]], "relaxed_in": "r²SCAN", "starting_structure": "a measured one from the Crystallography Open Database"}, "values": {"host_band_gap_eV": 1.91, "stable_charges": [2, 1, 0], "further_charges_may_be_stable": true, "transition_levels": [{"charges": "+2/+1", "above_valence_band_eV": 0.13, "below_conduction_band_eV": 1.78}, {"charges": "+1/0", "above_valence_band_eV": 1.88, "below_conduction_band_eV": 0.03, "kind": "shallow donor"}], "formation_energy_with_fermi_level_at_valence_band_top_eV": {"+2": 0.15, "+1": 0.27, "0": 2.15}, "formation_energy_with_fermi_level_in_mid_gap_eV": 1.23, "growth_for_these_energies": {"favours_the_defect": "most", "chemical_potentials_from_elements_at_0_K_eV": {"As": -2.52}, "in_equilibrium_with": ["elemental Mg", "solid Ca₂MgAs₂ from OQMD"]}, "opposite_growth": {"chemical_potentials_from_elements_at_0_K_eV": {"As": 0.0}, "in_equilibrium_with": ["elemental As"], "adds_to_formation_energy_eV": 2.52}, "unpaired_electrons": {"+2": 1, "+1": 0}}, "ground_state": {"method": "r²SCAN", "program": "our DFT code", "energy_above_hull_meV_per_atom": 0, "magnetic_order": "none"}, "notes_on_the_results": {"notes": ["Aligned by the mean electrostatic potential, HSE06's valence-band top lies 0.21 eV below r²SCAN's, and its conduction-band bottom 0.04 eV above r²SCAN's, whose gap is 1.66 eV with the supercell's settings. Unless it is said below, a deep level stays put while those edges move, so its depth changes by that edge's shift.", "The level (+1/0) is shallow: no supercell had that charge, and a hydrogen-like model with a calculated band mass of 0.39 free-electron masses binds it by roughly 0.028 eV.", "At a charge of +2, with one unpaired electron, its 4 nearest Mg (at first 2.64 to 2.73 Å away) move about 0.15 Å outwards, and its 3 nearest Ca (at first 3.08 Å away) move about 0.2 Å outwards. At a charge of +1, its 4 nearest Mg (at first 2.64 to 2.73 Å away) move by up to 0.1 Å outwards and 0.1 Å inwards, and its 3 nearest Ca (at first 3.08 Å away) move about 0.15 Å outwards.", "No run was made at a charge of 0, so a deeper state there isn't ruled out. No run was made at a negative charge, since the search stops where PBEsol shows no level of the defect's own for more electrons, so such a state isn't ruled out. That near the valence-band top, and at so high a charge, (+2/+1) may not lie in the gap at all, given the error of the correction for the cell's size.", "These numbers aren't settled, and are only for information. With the Fermi level at the valence-band top, the formation energy came out at 0.53 eV at a charge of +3.", "The level (+2/+1) lies inside r²SCAN's own valence band, and would leave the gap if it moved with that edge to HSE06's."]}, "run_times": {"this_property": ["Our DFT code, r²SCAN single point (5 atoms, 108 k-points): 4 s on 4 vCPUs (AMD EPYC).", "Our DFT code, HSE06 single point with band energies (5 atoms, 108 k-points, bands at 2 k-points): 23 s on 16 vCPUs (AMD EPYC).", "Our DFT code, r²SCAN single point with band energies (5 atoms, 196 k-points, bands at 4 k-points): 5 s on 4 vCPUs (AMD EPYC).", "Our DFT code, r²SCAN DFPT Γ-point phonons, permittivity and Born charges with their ground state (5 atoms, 144 k-points, 405-point k-mesh for the density and further k-points of its own for the field's response): 19 s on 16 vCPUs (AMD EPYC).", "pydefect, finite-size charge corrections, 9 runs: 3 s each on 4 vCPUs (AMD EPYC), summing to 27 s.", "Its runs, timed or not, include those on the perfect crystal, and any on an element, but not those behind its hull of competing phases."]}}